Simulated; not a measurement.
{"formula": "C13H14BrNO4", "space_group": "C2", "property": "relaxed structure and formation energy", "method": {"name": "r²SCAN+rVV10", "program": "dft", "known_error": "On molecular and organic crystals with hydrogen in our tests, none with a Hubbard U, it put 14 formation energies 0.1 eV per atom below their measured enthalpies, and made volumes 5% too small, on average. Its competing phases and elements may have used any of our builds. Put on one zero, their energies agreed within 0.13 meV per atom in nine of ten, but about one magnetic run in fifty ended in another state."}, "notes": ["The hull is built from a list of measured and predicted phases of these elements, in the same method. Most of those were relaxed by a learned potential and then loosely by DFT, which in a few left the potential's cell as it was.", "The formation energy leaves out zero-point energy, which matters with so much hydrogen.", "The cohesive energy is relative to free atoms, and not to free molecules.", "An organic compound can lie far above the hull and still keep, since its bonds change only over high barriers.", "The groups are judged by their atoms' distances, and leave out bonds to metals.", "A label such as C1 counts that element's sites, in the structure's order.", "The formation energy is relative to graphite, H₂ molecules, O₂ molecules, N₂ molecules and solid Br₂.", "Our list of phases has no other structure of this formula, so none was compared.", "In a crystal of molecules, the gap in r²SCAN+rVV10 was typically 35 to 45% narrower than by G₀W₀ in our tests."], "caution": "Some of these results are doubtful; see the notes after them.", "values": {"formation_energy_eV_per_atom": -0.185, "energy_above_hull_meV_per_atom": 332, "cohesive_energy_eV_per_atom": 4.75, "band_gap_eV": 2.79, "gap_is_direct": false, "least_direct_gap_eV": 2.8, "density_g_per_cm3": 1.67, "volume_Å3_per_atom": 9.9, "magnetic_order": "none", "covalent_groups_of_non_metals_per_formula_unit": {"C13H14BrNO4": 1}, "dimensions_of_bonding": 0, "is_polar": true, "nearest_neighbours_Å": {"C–H": 1.08, "C–O": 1.21, "O–N": 1.22, "C–C": 1.39, "C–Br": 1.9}, "neighbours": {"C1 and C3": "3 H at 1.09 to 1.10 Å and 1 C at 1.49 Å", "C2, C5, C11 and C13": "1 H at 1.08 to 1.09 Å and 2 C at 1.39 to 1.40 Å (C–C–C 119 to 121°)", "C4 and C8": "1 O at 1.21 to 1.22 Å and 2 C at 1.49 to 1.54 Å", "C6": "2 C at 1.39 Å (121° apart) and 1 Br at 1.90 Å", "C7": "2 H at 1.09 and 1.10 Å (108° apart), 1 N at 1.50 Å and 1 C at 1.53 Å (N–C–C 112°)", "C9": "3 C (2 at 1.40 and 1 at 1.51 Å)", "C10 and C12": "1 H at 1.09 Å and 3 C at 1.51 to 1.54 Å", "H1, H2, H3, H4, H5, H6, H7, H8, H9, H10, H11, H12, H13 and H14": "1 C at 1.08 to 1.10 Å", "O1 and O2": "1 N at 1.22 Å", "O3 and O4": "1 C at 1.21 to 1.22 Å", "N": "2 O at 1.22 Å (125° apart) and 1 C at 1.50 Å", "Br": "1 C at 1.90 Å"}, "lowest_mixture_of_other_formulas": [{"formula": "C", "share_of_atoms": 0.379}, {"formula": "H2O", "space_group": "R-3", "share_of_atoms": 0.364, "formation_energy_eV_per_atom": -1.067, "structure_is_from": "the Materials Project"}, {"formula": "NH4Br", "space_group": "P-43m", "share_of_atoms": 0.182, "formation_energy_eV_per_atom": -0.6, "structure_is_from": "the Materials Project"}, {"formula": "CH4", "space_group": "I-43m", "share_of_atoms": 0.076, "formation_energy_eV_per_atom": -0.258, "structure_is_from": "the Materials Project"}], "energy_above_that_mixture_meV_per_atom": 332}, "structure": {"cell": {"a": 15.966, "b": 5.085, "c": 16.101, "beta": 91.88}, "sites": [["C", "4c", 0.0609, 0, 0.2258], ["C", "4c", 0.1114, 0.6646, 0.8984], ["C", "4c", 0.117, 0.8848, 0.4594], ["C", "4c", 0.133, 0.1435, 0.2658], ["C", "4c", 0.1379, 0.6928, 0.8175], ["C", "4c", 0.1414, 0.4537, 0.9451], ["C", "4c", 0.1631, 0.3579, 0.6379], ["C", "4c", 0.1718, 0.0651, 0.413], ["C", "4c", 0.193, 0.5136, 0.7829], ["C", "4c", 0.1914, 0.982, 0.3238], ["C", "4c", 0.1971, 0.2741, 0.9129], ["C", "4c", 0.2163, 0.5412, 0.693], ["C", "4c", 0.2223, 0.3041, 0.8317], ["H", "4c", 0.0162, 0.1376, 0.1973], ["H", "4c", 0.031, 0.8733, 0.2707], ["H", "4c", 0.0617, 0.8315, 0.4214], ["H", "4c", 0.0687, 0.8054, 0.9246], ["H", "4c", 0.0853, 0.8691, 0.1782], ["H", "4c", 0.0988, 0.9696, 0.5181], ["H", "4c", 0.1153, 0.8582, 0.7807], ["H", "4c", 0.1518, 0.7014, 0.4702], ["H", "4c", 0.1637, 0.155, 0.6596], ["H", "4c", 0.1815, 0.3591, 0.5728], ["H", "4c", 0.1766, 0.7735, 0.316], ["H", "4c", 0.2047, 0.7427, 0.6726], ["H", "4c", 0.2202, 0.1113, 0.9504], ["H", "4c", 0.2352, 0.6598, 0.1931], ["O", "4c", 0.0206, 0.2654, 0.62], ["O", "4c", 0.0562, 0.6714, 0.6402], ["O", "4c", 0.1469, 0.375, 0.2542], ["O", "4c", 0.2018, 0.267, 0.4416], ["N", "4c", 0.0726, 0.4378, 0.6332], ["Br", "4c", 0.1084, 0.4096, 0.0566]], "relaxed_in": "r²SCAN+rVV10", "before_relaxation": {"source": "a measured one from the Crystallography Open Database", "space_group": "C2", "cell": {"a": 16.569, "b": 5.235, "c": 16.45, "beta": 92.79}, "sites": [["C", "4c", 0.0699, 0, 0.2209], ["C", "4c", 0.114, 0.6528, 0.8915], ["C", "4c", 0.1154, 0.902, 0.4485], ["C", "4c", 0.1391, 0.1392, 0.2609], ["C", "4c", 0.1395, 0.6797, 0.8125], ["C", "4c", 0.1431, 0.4545, 0.9376], ["C", "4c", 0.1668, 0.3633, 0.6374], ["C", "4c", 0.1721, 0.0659, 0.406], ["C", "4c", 0.1922, 0.5095, 0.7804], ["C", "4c", 0.1937, 0.9843, 0.3202], ["C", "4c", 0.1957, 0.2847, 0.9079], ["C", "4c", 0.2163, 0.5389, 0.6929], ["C", "4c", 0.2203, 0.3109, 0.8281], ["H", "4c", 0.034, 0.1197, 0.1936], ["H", "4c", 0.0413, 0.909, 0.2612], ["H", "4c", 0.065, 0.8926, 0.4173], ["H", "4c", 0.0776, 0.7683, 0.9123], ["H", "4c", 0.0895, 0.8811, 0.1821], ["H", "4c", 0.1064, 0.9729, 0.5011], ["H", "4c", 0.1205, 0.8162, 0.7809], ["H", "4c", 0.1378, 0.7337, 0.4548], ["H", "4c", 0.176, 0.1695, 0.658], ["H", "4c", 0.1799, 0.3675, 0.591], ["H", "4c", 0.183, 0.7955, 0.311], ["H", "4c", 0.2057, 0.7125, 0.6811], ["H", "4c", 0.2154, 0.151, 0.9404], ["H", "4c", 0.2441, 0.693, 0.1926], ["O", "4c", 0.0333, 0.2619, 0.6447], ["O", "4c", 0.0597, 0.6528, 0.6305], ["O", "4c", 0.1526, 0.3635, 0.2491], ["O", "4c", 0.202, 0.2557, 0.4369], ["N", "4c", 0.0789, 0.4274, 0.6351], ["Br", "4c", 0.112, 0.4183, 0.0469]]}}, "measured": ["The calculation began from the structure of COD 1506720 (Wang et al., Organic letters, 2005, doi:10.1021/ol0519137)."], "notes_on_the_results": {"notes": ["DFT reaches this structure both by itself and after a learned potential has taken the relaxation's first steps. No distortion of lower symmetry was looked for, except any that an order of spins or orbitals brings, so the crystal may be unstable against one.", "The crystal's relaxation moved far from the starting structure.", "Its volume ends 8% smaller than in the measured structure from which it began. The calculation leaves out thermal and zero-point expansion.", "The strongest bonds, judged by their lengths, form separate C₁₃H₁₄O₄NBr groups, and the shortest contact between those is H–O at 2.20 Å. Between atoms other than H it is O–O at 3.09 Å.", "No moments survive from a start with parallel spins.", "The band gap is indirect, from the zone-boundary point k = (1, 0, −0.5) to the zone-boundary point k = (0, 0, 0.5). The least direct gap lies at the zone-boundary point k = (0, 0, 0.5). Here k is in the reciprocal axes of the conventional cell."]}, "run_times": {"relaxation_and_ground_state": ["The learned potential PET-MAD, first guess at the structure, which DFT may not use (66 atoms): 28 s on 4 vCPUs (Intel Xeon).", "r²SCAN+rVV10 single point, 2 runs (66 atoms, 15 k-points, spin-polarised): 32 to 36 s each on 16 vCPUs (Intel Xeon).", "r²SCAN+rVV10 relaxation, 3 runs (66 atoms): from 40 s (15 k-points, 17 steps) to 95 s (15 k-points, 11 steps) on 16 vCPUs, summing to 3.1 min.", "r²SCAN+rVV10 single point with band energies, 2 runs (66 atoms, 15 k-points): 12 s (bands at 10 k-points) and 17 s (bands at 38 k-points) on 16 vCPUs (AMD EPYC).", "Together these used 78 vCPU-minutes."]}}